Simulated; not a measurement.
{"material": "Mg on In₂AsP(110)", "family": "semiconductors under one contact", "design": {"semiconductor": "In2AsP", "face": "(110)", "contact": "Mg"}, "name": "Mg on In₂AsP(110)", "semiconductor": "In2AsP", "semiconductor_face": "(110)", "contact": "Mg", "contact_structure": "hcp", "contact_space_group": "P6_3/mmc", "spin": "none, so any magnetic order is left out", "terminating_element": null, "segregated_element": null, "method": "Periodic cells of alternating semiconductor and contact, each with two interfaces and its own orientation of the contact, which takes the strain. The learned potential PET-MAD chose each cell's endings and arrangement. Our DFT code then relaxed all but the semiconductor's middle in r²SCAN (PAW, 480 eV). A barrier joins r²SCAN's Fermi level to the bulk's HSE06 band edges through the electrostatic potential in that middle, with spin–orbit coupling in the valence edge. It and the interface energy are means of the cell's two interfaces. The interface energy is against the bulk semiconductor and the strained contact, whose strain energy is the learned potential's, at the chemical potentials given, which are in the middle of any range that is left free, and against the pure element for any added atoms. That with no reservoir has each cell at the potentials that favour it least, of those that the two crystals allow with the difference between the two mixed elements held as given. A relaxation has settled once its forces are under 0.12 eV/Å and the next step promises under 0.03 eV, or once they are under 0.35 eV/Å and two steps have gained under 0.03 eV.", "check_against_measurements": {"summary": "The calculated electron barriers were compared with 84 published values, for cleanly laid metals and a few silicides on 16 semiconductors, and their difference between two semiconductors under one contact was 0.42 eV off (root mean square), or 0.38 eV without two partly finished cases. Diamond, SiC, GaN and ZnO were then set aside, as their barriers had been 0.6 to 1.2 eV off in separate checks of changing the contact, and on the other eleven it was 0.30 eV off, against 0.58 eV for predicting none, with barriers that were 0.16 eV too low on average, and nearly 0.4 eV on ZnS, ZnTe and CdTe. The difference between two contacts on one III–V crystal was worse than predicting none, and so was that between two nitrides or other such compounds on Si or Ge. On Ge, counting a later comparison, six of the seven contacts that were calculated under 0.35 eV measure 0.49 to 0.60. The ordered alloys, InAs, GaSb, AlSb, AlP, BP, BAs, BeTe, CdSe, the polar faces of CdS, compound contacts on any of these but Si and Ge, hole barriers, interface energies and the effect of changing the face are unchecked.", "properties": {"electron barrier": {"bar": "missed, with an error in a change of 0.42 eV, against a bar of 0.40 and 1.50 for predicting no change, once two partly finished cases are counted", "least_change_taken_as_resolved": "0.45 eV"}}, "failed": {"a barrier's change between two contacts on one III–V crystal": "an error in a change of 0.22 eV, against a bar of 0.40 and 0.17 for predicting no change", "a barrier's change between two nitrides or other such compounds on Si or Ge": "an error in a change of 0.36 eV, against a bar of 0.40 and 0.26 for predicting no change"}}, "notes": ["arsenic's chemical potential is against its layers as r²SCAN relaxed them, which lie much further apart than in grey arsenic", "every interface is clean and at 0 K; the search lets the outer 3 to 4 Å of each crystal mix, which for a reactive metal can take up most or all of the contact, as that may be only 11 Å thick", "the search is short and can miss the lowest arrangement, and the barriers have no image lowering or band bending", "the k-mesh is shifted to leave out the zone's centre, so states at a band's very edge aren't sampled; a negative barrier means that the Fermi level lies in the band, and its size is rough", "VASP supplied the band edges' small steps from the k-mesh to the true extrema, and the spin–orbit shift", "the two mixed elements' chemical potentials differ as the energies of formation of InAs and InP do, or as nearly as the contact allows", "In₂AsP is an ordered crystal, which stands for the alloy with equal parts"], "caution": "Some of these results are doubtful; see the notes after them.", "electron_barrier_eV": -0.25, "hole_barrier_eV": 1.0, "hse06_band_gap_eV": 0.75, "interface_energy_J_per_m2": -0.57, "interface_energy_with_no_reservoir_J_per_m2": -0.34, "values_are": "means over the cells", "cells_without_a_result": 0, "barrier_standard_error_eV": 0.11, "barrier_standard_error_is": "from the difference between a cell's two interfaces", "chemical_potentials_against_the_elements_eV": {"In": -0.37, "As": -0.39, "P": -0.37, "Mg": 0.0}, "cells": [{"contact_face": "(10-11)", "contact_strains_percent": [6.2, -3.2], "area_angstrom2": 76.5, "formula": "As20In34Mg40P22", "electron_barrier_eV": -0.19, "hole_barrier_eV": 0.94, "interface_energy_J_per_m2": -0.67, "rough_electron_barriers_at_the_semiconductors_upper_and_lower_faces_from_the_field_in_its_middle_eV": [0.02, -0.4], "k_mesh": [4, 4, 1], "largest_force_eV_per_angstrom": 0.064, "relaxation_settled": true, "thickest_mixed_layer_angstrom": 4.8, "contact_atoms": 40, "contact_atoms_over_3.6_angstrom_from_the_semiconductors": 10, "structure_from_the_learned_potential": {"lattice_angstrom": [[4.248, 6.001, 0.0], [-8.496, 6.001, 0.0], [1.082, 2.794, 37.92]], "species": ["Mg", "Mg", "Mg", "Mg", "Mg", "Mg", "Mg", "P", "P", "P", "Mg", "Mg", "Mg", "As", "P", "Mg", "Mg", "In", "As", "As", "As", "In", "In", "In", "In", "P", "P", "In", "In", "P", "As", "As", "As", "In", "In", "In", "In", "P", "In", "P", "In", "P", "As", "As", "As", "In", "In", "In", "In", "P", "In", "P", "In", "P", "As", "As", "As", "In", "In", "In", "In", "P", "In", "P", "In", "P", "As", "In", "In", "In", "As", "As", "In", "In", "P", "In", "P", "P", "Mg", "Mg", "In", "As", "Mg", "Mg", "As", "In", "P", "Mg", "In", "Mg", "Mg", "P", "As", "Mg", "Mg", "As", "P", "Mg", "Mg", "Mg", "Mg", "Mg", "Mg", "Mg", "Mg", "Mg", "Mg", "Mg", "Mg", "Mg", "Mg", "Mg", "Mg", "Mg", "Mg", "Mg"], "cartesian_positions_angstrom": [[-4.227, 11.876, -14.934], [-2.422, 5.751, -14.897], [-5.42, 5.289, -14.763], [1.026, 5.623, -14.656], [-1.996, 2.365, -14.326], [-0.97, 8.413, -14.257], [-4.541, 8.011, -14.137], [-0.877, 4.435, -13.443], [2.987, 4.243, -13.488], [-6.879, 6.678, -13.006], [-3.373, 4.263, -12.322], [-3.073, 10.219, -12.356], [0.998, 3.123, -12.354], [-2.623, 7.659, -11.988], [1.456, 7.732, -11.878], [3.366, 6.145, -11.766], [-0.464, 6.135, -11.566], [-5.127, 6.906, -11.019], [-4.295, 4.591, -9.728], [0.059, 4.367, -9.709], [-4.227, 10.741, -9.678], [-2.129, 2.873, -9.586], [-2.184, 9.005, -9.536], [-6.167, 8.978, -9.391], [0.017, 5.94, -7.496], [-2.088, 7.475, -7.493], [2.081, 7.478, -7.456], [-4.222, 6.037, -7.424], [0.017, 0.088, -7.408], [-6.336, 7.494, -7.347], [-4.248, 4.501, -5.309], [-4.248, 10.502, -5.309], [0.0, 4.501, -5.309], [-2.124, 8.954, -5.309], [-6.372, 8.954, -5.309], [-2.124, 2.953, -5.309], [-4.248, 6.048, -3.186], [-2.124, 7.501, -3.186], [0.0, 0.047, -3.186], [-6.372, 7.501, -3.186], [0.0, 6.048, -3.186], [-2.124, 1.5, -3.186], [-4.248, 4.501, -1.062], [-4.248, 10.502, -1.062], [0.0, 4.501, -1.062], [-2.124, 8.954, -1.062], [-6.372, 8.954, -1.062], [-2.124, 2.953, -1.062], [-4.248, 6.048, 1.062], [-2.124, 7.501, 1.062], [0.0, 0.047, 1.062], [-6.372, 7.501, 1.062], [0.0, 6.048, 1.062], [-2.124, 1.5, 1.062], [-4.248, 4.501, 3.186], [-4.248, 10.502, 3.186], [0.0, 4.501, 3.186], [-2.124, 8.954, 3.186], [-6.372, 8.954, 3.186], [-2.124, 2.953, 3.186], [-4.248, 6.048, 5.309], [-2.124, 7.501, 5.309], [0.0, 0.047, 5.309], [-6.372, 7.501, 5.309], [0.0, 6.048, 5.309], [-2.124, 1.5, 5.309], [-0.036, 4.441, 7.386], [-2.118, 8.995, 7.393], [-6.365, 8.964, 7.425], [-2.157, 2.902, 7.431], [-4.233, 4.52, 7.451], [-4.243, 10.528, 7.498], [-4.31, 6.177, 9.48], [-0.019, 5.925, 9.514], [2.078, 7.409, 9.516], [0.05, 0.116, 9.614], [-6.386, 7.64, 9.615], [-2.1, 7.594, 9.592], [-2.773, 2.812, 11.452], [-2.019, 9.297, 11.548], [-0.033, 3.918, 11.757], [-4.248, 4.848, 11.777], [-1.959, 6.098, 11.745], [-5.977, 8.778, 11.859], [-4.212, 10.783, 11.963], [1.664, 5.933, 12.964], [-1.827, 7.716, 13.723], [-7.676, 6.242, 14.003], [-1.414, 2.506, 13.998], [-3.85, 9.187, 14.06], [-3.984, 6.098, 14.069], [-5.818, 7.756, 14.199], [0.926, 5.024, 15.599], [-1.289, 9.227, 15.735], [-1.333, 6.28, 15.788], [-3.211, 4.359, 15.924], [-3.514, 10.666, 16.15], [2.993, 6.465, 16.229], [-5.902, 9.09, 16.311], [-0.779, 3.296, 16.646], [-4.489, 11.019, 18.591], [0.792, 5.232, 18.346], [-5.751, 5.187, 18.105], [-2.61, 5.071, 18.44], [-4.236, 7.834, 18.778], [1.044, 1.906, 18.84], [-1.04, 7.88, 18.673], [-2.057, 1.804, 19.028], [2.47, 3.837, 20.741], [-0.747, 3.851, 20.791], [-2.915, 9.713, 20.809], [-3.966, 3.752, 20.792], [-5.802, 6.428, 21.135], [-0.43, 0.527, 21.345], [-2.577, 6.498, 21.111], [0.609, 6.537, 21.248]]}, "structure_relaxed_in_r2scan": {"lattice_angstrom": [[4.248, 6.001, 0.0], [-8.496, 6.001, 0.0], [1.008, 2.724, 37.952]], "species": ["Mg", "Mg", "Mg", "Mg", "Mg", "Mg", "Mg", "P", "P", "P", "Mg", "Mg", "Mg", "As", "P", "Mg", "Mg", "In", "As", "As", "As", "In", "In", "In", "In", "P", "P", "In", "In", "P", "As", "As", "As", "In", "In", "In", "In", "P", "In", "P", "In", "P", "As", "As", "As", "In", "In", "In", "In", "P", "In", "P", "In", "P", "As", "As", "As", "In", "In", "In", "In", "P", "In", "P", "In", "P", "As", "In", "In", "In", "As", "As", "In", "In", "P", "In", "P", "P", "Mg", "Mg", "In", "As", "Mg", "Mg", "As", "In", "P", "Mg", "In", "Mg", "Mg", "P", "As", "Mg", "Mg", "As", "P", "Mg", "Mg", "Mg", "Mg", "Mg", "Mg", "Mg", "Mg", "Mg", "Mg", "Mg", "Mg", "Mg", "Mg", "Mg", "Mg", "Mg", "Mg", "Mg"], "cartesian_positions_angstrom": [[-4.248, 11.919, -14.911], [-2.359, 5.727, -14.892], [-5.378, 5.323, -14.752], [1.018, 5.645, -14.633], [-2.047, 2.394, -14.372], [-0.967, 8.421, -14.321], [-4.4, 8.042, -14.25], [-0.854, 4.391, -13.392], [3.014, 4.198, -13.499], [-6.91, 6.643, -12.966], [-3.365, 4.237, -12.335], [-3.026, 10.175, -12.452], [1.039, 3.082, -12.402], [-2.654, 7.62, -11.969], [1.471, 7.714, -11.869], [3.404, 6.128, -11.784], [-0.468, 6.137, -11.57], [-5.161, 6.937, -11.029], [-4.322, 4.592, -9.744], [0.008, 4.39, -9.674], [-4.253, 10.732, -9.67], [-2.151, 2.843, -9.584], [-2.207, 8.998, -9.549], [-6.225, 8.991, -9.39], [-0.006, 5.95, -7.506], [-2.114, 7.489, -7.464], [2.076, 7.473, -7.414], [-4.237, 6.024, -7.458], [0.004, 0.083, -7.427], [-6.348, 7.493, -7.335], [-4.248, 4.501, -5.309], [-4.248, 10.502, -5.309], [0.0, 4.501, -5.309], [-2.124, 8.954, -5.309], [-6.372, 8.954, -5.309], [-2.124, 2.953, -5.309], [-4.248, 6.048, -3.186], [-2.124, 7.501, -3.186], [0.0, 0.047, -3.186], [-6.372, 7.501, -3.186], [0.0, 6.048, -3.186], [-2.124, 1.5, -3.186], [-4.248, 4.501, -1.062], [-4.248, 10.502, -1.062], [0.0, 4.501, -1.062], [-2.124, 8.954, -1.062], [-6.372, 8.954, -1.062], [-2.124, 2.953, -1.062], [-4.248, 6.048, 1.062], [-2.124, 7.501, 1.062], [0.0, 0.047, 1.062], [-6.372, 7.501, 1.062], [0.0, 6.048, 1.062], [-2.124, 1.5, 1.062], [-4.248, 4.501, 3.186], [-4.248, 10.502, 3.186], [0.0, 4.501, 3.186], [-2.124, 8.954, 3.186], [-6.372, 8.954, 3.186], [-2.124, 2.953, 3.186], [-4.248, 6.048, 5.309], [-2.124, 7.501, 5.309], [0.0, 0.047, 5.309], [-6.372, 7.501, 5.309], [0.0, 6.048, 5.309], [-2.124, 1.5, 5.309], [-0.044, 4.438, 7.368], [-2.126, 8.999, 7.407], [-6.365, 8.968, 7.441], [-2.16, 2.896, 7.44], [-4.231, 4.517, 7.435], [-4.248, 10.544, 7.487], [-4.312, 6.171, 9.487], [-0.073, 5.899, 9.529], [2.036, 7.37, 9.472], [0.034, 0.129, 9.637], [-6.385, 7.633, 9.604], [-2.12, 7.612, 9.579], [-2.669, 2.871, 11.383], [-2.017, 9.307, 11.551], [0.009, 4.0, 11.82], [-4.238, 4.843, 11.765], [-1.96, 6.118, 11.768], [-5.997, 8.774, 11.866], [-4.217, 10.784, 11.971], [1.674, 5.974, 13.017], [-1.82, 7.75, 13.711], [-7.657, 6.248, 13.996], [-1.4, 2.569, 13.982], [-3.845, 9.195, 14.072], [-3.964, 6.108, 14.065], [-5.802, 7.757, 14.214], [0.988, 5.096, 15.692], [-1.253, 9.259, 15.748], [-1.298, 6.309, 15.761], [-3.12, 4.338, 15.857], [-3.496, 10.668, 16.168], [3.088, 6.492, 16.241], [-5.898, 9.092, 16.343], [-0.713, 3.331, 16.651], [-4.483, 10.997, 18.622], [0.812, 5.223, 18.425], [-5.76, 5.152, 18.162], [-2.632, 5.061, 18.425], [-4.257, 7.817, 18.79], [1.023, 1.882, 18.829], [-1.036, 7.899, 18.636], [-2.075, 1.836, 19.02], [2.466, 3.782, 20.765], [-0.775, 3.826, 20.808], [-2.943, 9.668, 20.853], [-3.984, 3.719, 20.814], [-5.836, 6.396, 21.16], [-0.461, 0.497, 21.374], [-2.607, 6.477, 21.113], [0.548, 6.55, 21.24]]}}, {"contact_face": "(10-11)", "contact_strains_percent": [6.3, -3.2], "area_angstrom2": 76.5, "formula": "As20In38Mg49P23", "electron_barrier_eV": -0.06, "hole_barrier_eV": 0.81, "interface_energy_J_per_m2": -0.63, "rough_electron_barriers_at_the_semiconductors_upper_and_lower_faces_from_the_field_in_its_middle_eV": [0.26, -0.38], "k_mesh": [4, 4, 1], "largest_force_eV_per_angstrom": 0.061, "relaxation_settled": true, "thickest_mixed_layer_angstrom": 5.8, "contact_atoms": 49, "contact_atoms_over_3.6_angstrom_from_the_semiconductors": 15, "structure_from_the_learned_potential": {"lattice_angstrom": [[4.248, 6.001, 0.0], [-8.496, 6.001, 0.0], [-1.087, 3.263, 42.53]], "species": ["Mg", "Mg", "Mg", "Mg", "Mg", "Mg", "Mg", "Mg", "P", "As", "As", "In", "Mg", "Mg", "Mg", "In", "Mg", "P", "Mg", "Mg", "In", "Mg", "P", "P", "In", "Mg", "As", "As", "As", "In", "In", "In", "In", "In", "P", "P", "In", "P", "As", "As", "As", "In", "In", "In", "In", "P", "In", "P", "In", "P", "As", "As", "As", "In", "In", "In", "In", "P", "In", "P", "In", "P", "As", "As", "As", "In", "In", "In", "In", "P", "In", "P", "In", "P", "As", "In", "In", "As", "In", "As", "In", "P", "In", "P", "P", "In", "In", "Mg", "Mg", "In", "As", "In", "In", "As", "Mg", "As", "Mg", "Mg", "Mg", "Mg", "Mg", "Mg", "P", "P", "P", "Mg", "P", "Mg", "Mg", "Mg", "Mg", "Mg", "Mg", "Mg", "Mg", "Mg", "Mg", "Mg", "Mg", "Mg", "Mg", "Mg", "Mg", "Mg", "Mg", "Mg", "Mg", "Mg", "Mg", "Mg"], "cartesian_positions_angstrom": [[0.113, 5.53, -17.451], [1.224, 2.356, -17.232], [-1.02, 8.518, -17.209], [-6.154, 5.445, -17.12], [-3.981, 7.638, -17.192], [-5.043, 10.519, -16.989], [-2.978, 4.801, -16.88], [-1.777, 1.362, -16.924], [-0.839, 3.564, -16.11], [-3.062, 9.549, -15.408], [0.324, 7.249, -15.336], [-8.096, 6.307, -14.8], [-5.479, 7.974, -14.637], [0.676, 4.84, -14.493], [-2.114, 7.314, -14.316], [-4.462, 5.169, -14.207], [-2.316, 2.992, -14.12], [2.195, 3.645, -12.999], [-3.735, 9.972, -12.62], [0.59, 1.788, -12.171], [-1.184, 5.352, -12.042], [-0.124, 9.09, -11.943], [-2.022, 1.89, -11.8], [-2.406, 7.84, -11.732], [-4.958, 6.578, -11.539], [2.101, 5.458, -11.259], [-4.297, 10.621, -9.772], [-4.23, 4.598, -9.662], [0.133, 4.552, -9.645], [-6.204, 8.656, -9.623], [-2.035, 3.023, -9.48], [-2.18, 9.068, -9.408], [4.239, 6.001, -7.474], [0.024, 6.043, -7.447], [2.144, 7.509, -7.44], [-2.126, 7.481, -7.431], [-4.26, 6.045, -7.404], [-6.385, 7.458, -7.383], [-4.248, 4.501, -5.309], [-4.248, 10.502, -5.309], [0.0, 4.501, -5.309], [-2.124, 8.954, -5.309], [-6.372, 8.954, -5.309], [-2.124, 2.953, -5.309], [-4.248, 6.048, -3.186], [-2.124, 7.501, -3.186], [0.0, 0.047, -3.186], [-6.372, 7.501, -3.186], [0.0, 6.048, -3.186], [-2.124, 1.5, -3.186], [-4.248, 4.501, -1.062], [-4.248, 10.502, -1.062], [0.0, 4.501, -1.062], [-2.124, 8.954, -1.062], [-6.372, 8.954, -1.062], [-2.124, 2.953, -1.062], [-4.248, 6.048, 1.062], [-2.124, 7.501, 1.062], [0.0, 0.047, 1.062], [-6.372, 7.501, 1.062], [0.0, 6.048, 1.062], [-2.124, 1.5, 1.062], [-4.248, 4.501, 3.186], [-4.248, 10.502, 3.186], [0.0, 4.501, 3.186], [-2.124, 8.954, 3.186], [-6.372, 8.954, 3.186], [-2.124, 2.953, 3.186], [-4.248, 6.048, 5.309], [-2.124, 7.501, 5.309], [0.0, 0.047, 5.309], [-6.372, 7.501, 5.309], [0.0, 6.048, 5.309], [-2.124, 1.5, 5.309], [-4.253, 10.488, 7.403], [-2.154, 8.939, 7.421], [-2.118, 2.986, 7.421], [-4.266, 4.502, 7.444], [-6.363, 8.932, 7.44], [0.016, 4.521, 7.466], [0.034, 6.152, 9.531], [-2.036, 1.5, 9.52], [-8.429, 5.988, 9.545], [-6.402, 7.577, 9.585], [-2.144, 7.589, 9.685], [-4.514, 5.851, 9.699], [-1.354, 9.535, 11.419], [1.78, 2.856, 11.758], [-2.45, 6.112, 11.836], [-1.786, 2.528, 11.88], [-0.165, 4.776, 11.898], [-4.201, 10.553, 11.934], [0.004, 7.723, 13.288], [0.391, 1.126, 13.263], [-6.218, 5.387, 13.796], [-3.906, 6.578, 13.858], [-4.277, 9.139, 14.426], [0.027, 5.043, 14.578], [2.475, 7.018, 14.8], [-1.981, 7.294, 15.565], [-3.766, 4.589, 15.552], [0.991, 2.314, 15.56], [2.389, 4.515, 15.67], [-1.501, 3.388, 15.912], [-2.091, 9.84, 16.003], [-3.939, 11.395, 17.009], [-3.723, 6.357, 17.546], [-1.537, 5.06, 17.907], [-0.745, 2.075, 18.028], [-3.003, 8.642, 18.18], [1.638, 4.508, 18.156], [-6.062, 7.417, 18.255], [-4.998, 4.376, 18.396], [0.364, 7.435, 18.343], [-4.792, 9.407, 20.42], [2.725, 6.346, 20.341], [-2.538, 3.295, 20.409], [-3.579, 6.378, 20.266], [0.703, 2.635, 20.648], [-0.376, 5.574, 20.731], [-1.423, 8.593, 20.788], [-6.812, 5.588, 20.608], [1.916, 4.498, 22.774], [0.892, 7.498, 22.842], [-4.349, 4.559, 22.714], [-5.455, 7.516, 22.871], [-1.123, 3.716, 23.153], [-2.257, 6.709, 23.179], [-3.24, 9.819, 23.119], [-0.063, 0.796, 23.018]]}, "structure_relaxed_in_r2scan": {"lattice_angstrom": [[4.248, 6.001, 0.0], [-8.496, 6.001, 0.0], [-1.098, 3.32, 42.515]], "species": ["Mg", "Mg", "Mg", "Mg", "Mg", "Mg", "Mg", "Mg", "P", "As", "As", "In", "Mg", "Mg", "Mg", "In", "Mg", "P", "Mg", "Mg", "In", "Mg", "P", "P", "In", "Mg", "As", "As", "As", "In", "In", "In", "In", "In", "P", "P", "In", "P", "As", "As", "As", "In", "In", "In", "In", "P", "In", "P", "In", "P", "As", "As", "As", "In", "In", "In", "In", "P", "In", "P", "In", "P", "As", "As", "As", "In", "In", "In", "In", "P", "In", "P", "In", "P", "As", "In", "In", "As", "In", "As", "In", "P", "In", "P", "P", "In", "In", "Mg", "Mg", "In", "As", "In", "In", "As", "Mg", "As", "Mg", "Mg", "Mg", "Mg", "Mg", "Mg", "P", "P", "P", "Mg", "P", "Mg", "Mg", "Mg", "Mg", "Mg", "Mg", "Mg", "Mg", "Mg", "Mg", "Mg", "Mg", "Mg", "Mg", "Mg", "Mg", "Mg", "Mg", "Mg", "Mg", "Mg", "Mg", "Mg"], "cartesian_positions_angstrom": [[0.115, 5.522, -17.441], [1.174, 2.349, -17.248], [-1.004, 8.462, -17.229], [-6.182, 5.418, -17.153], [-4.014, 7.652, -17.254], [-5.092, 10.525, -17.016], [-3.014, 4.821, -16.886], [-1.822, 1.353, -16.881], [-0.891, 3.575, -16.118], [-3.149, 9.498, -15.47], [0.299, 7.22, -15.272], [-8.08, 6.279, -14.832], [-5.482, 7.962, -14.664], [0.716, 4.786, -14.527], [-2.164, 7.31, -14.342], [-4.352, 5.246, -14.104], [-2.342, 2.992, -14.119], [2.18, 3.572, -12.96], [-3.738, 9.988, -12.676], [0.532, 1.737, -12.212], [-1.22, 5.393, -12.11], [-0.142, 9.135, -11.976], [-2.043, 1.886, -11.793], [-2.398, 7.876, -11.732], [-4.917, 6.628, -11.533], [2.095, 5.444, -11.275], [-4.28, 10.632, -9.768], [-4.212, 4.615, -9.642], [0.152, 4.536, -9.644], [-6.197, 8.664, -9.62], [-2.033, 3.028, -9.485], [-2.154, 9.072, -9.417], [4.242, 6.0, -7.487], [0.036, 6.03, -7.468], [2.148, 7.513, -7.431], [-2.114, 7.488, -7.42], [-4.252, 6.051, -7.406], [-6.379, 7.457, -7.363], [-4.248, 4.501, -5.309], [-4.248, 10.502, -5.309], [0.0, 4.501, -5.309], [-2.124, 8.954, -5.309], [-6.372, 8.954, -5.309], [-2.124, 2.953, -5.309], [-4.248, 6.048, -3.186], [-2.124, 7.501, -3.186], [0.0, 0.047, -3.186], [-6.372, 7.501, -3.186], [0.0, 6.048, -3.186], [-2.124, 1.5, -3.186], [-4.248, 4.501, -1.062], [-4.248, 10.502, -1.062], [0.0, 4.501, -1.062], [-2.124, 8.954, -1.062], [-6.372, 8.954, -1.062], [-2.124, 2.953, -1.062], [-4.248, 6.048, 1.062], [-2.124, 7.501, 1.062], [0.0, 0.047, 1.062], [-6.372, 7.501, 1.062], [0.0, 6.048, 1.062], [-2.124, 1.5, 1.062], [-4.248, 4.501, 3.186], [-4.248, 10.502, 3.186], [0.0, 4.501, 3.186], [-2.124, 8.954, 3.186], [-6.372, 8.954, 3.186], [-2.124, 2.953, 3.186], [-4.248, 6.048, 5.309], [-2.124, 7.501, 5.309], [0.0, 0.047, 5.309], [-6.372, 7.501, 5.309], [0.0, 6.048, 5.309], [-2.124, 1.5, 5.309], [-4.247, 10.492, 7.395], [-2.136, 8.958, 7.422], [-2.118, 2.987, 7.438], [-4.256, 4.514, 7.428], [-6.348, 8.921, 7.459], [0.026, 4.515, 7.458], [0.04, 6.145, 9.537], [-2.028, 1.497, 9.524], [-8.417, 5.977, 9.568], [-6.378, 7.564, 9.592], [-2.116, 7.598, 9.669], [-4.495, 5.801, 9.752], [-1.447, 9.507, 11.44], [1.807, 2.888, 11.743], [-2.432, 6.169, 11.842], [-1.784, 2.523, 11.894], [-0.177, 4.778, 11.918], [-4.212, 10.56, 11.96], [0.041, 7.688, 13.25], [0.408, 1.131, 13.241], [-6.23, 5.376, 13.804], [-3.916, 6.554, 13.862], [-4.314, 9.125, 14.42], [0.048, 5.025, 14.627], [2.51, 6.983, 14.771], [-1.972, 7.294, 15.508], [-3.777, 4.575, 15.553], [0.984, 2.272, 15.565], [2.388, 4.471, 15.744], [-1.511, 3.364, 15.934], [-2.094, 9.823, 15.992], [-3.96, 11.33, 17.131], [-3.754, 6.34, 17.512], [-1.569, 5.069, 17.914], [-0.739, 2.088, 18.049], [-2.952, 8.581, 18.161], [1.602, 4.497, 18.193], [-6.047, 7.408, 18.275], [-5.038, 4.395, 18.396], [0.362, 7.442, 18.336], [-4.743, 9.401, 20.402], [2.735, 6.34, 20.323], [-2.532, 3.307, 20.421], [-3.595, 6.373, 20.259], [0.717, 2.654, 20.648], [-0.384, 5.584, 20.721], [-1.415, 8.611, 20.801], [-6.819, 5.593, 20.599], [1.896, 4.52, 22.759], [0.888, 7.505, 22.825], [-4.359, 4.564, 22.719], [-5.47, 7.528, 22.829], [-1.15, 3.753, 23.148], [-2.276, 6.742, 23.179], [-3.251, 9.859, 23.099], [-0.078, 0.86, 23.009]]}}, {"contact_face": "(0001)", "contact_strains_percent": [6.2, -0.4], "area_angstrom2": 102.0, "formula": "As26In47Mg76P30", "electron_barrier_eV": -0.55, "hole_barrier_eV": 1.3, "interface_energy_J_per_m2": -0.52, "rough_electron_barriers_at_the_semiconductors_upper_and_lower_faces_from_the_field_in_its_middle_eV": [-0.73, -0.36], "k_mesh": [4, 2, 1], "largest_force_eV_per_angstrom": 0.054, "relaxation_settled": true, "thickest_mixed_layer_angstrom": 4.9, "contact_atoms": 76, "contact_atoms_over_3.6_angstrom_from_the_semiconductors": 36, "structure_from_the_learned_potential": {"lattice_angstrom": [[8.496, 0.0, 0.0], [0.0, 12.002, 0.0], [1.479, -2.83, 43.89]], "species": ["Mg", "Mg", "Mg", "Mg", "Mg", "Mg", "Mg", "Mg", "Mg", "Mg", "Mg", "P", "P", "Mg", "Mg", "Mg", "Mg", "Mg", "Mg", "P", "Mg", "Mg", "P", "P", "Mg", "P", "Mg", "As", "As", "As", "As", "In", "In", "In", "In", "In", "P", "In", "P", "In", "In", "P", "P", "As", "As", "As", "As", "In", "In", "In", "In", "In", "P", "In", "P", "In", "P", "In", "P", "As", "As", "As", "As", "In", "In", "In", "In", "In", "P", "In", "P", "In", "P", "In", "P", "As", "As", "As", "As", "In", "In", "In", "In", "In", "P", "In", "P", "In", "P", "In", "P", "In", "In", "In", "As", "In", "As", "As", "As", "In", "P", "In", "P", "In", "P", "P", "In", "In", "In", "In", "Mg", "As", "As", "As", "In", "As", "Mg", "P", "P", "Mg", "Mg", "Mg", "Mg", "P", "Mg", "Mg", "Mg", "Mg", "Mg", "In", "In", "P", "As", "In", "As", "Mg", "Mg", "Mg", "Mg", "Mg", "Mg", "Mg", "Mg", "Mg", "Mg", "Mg", "Mg", "Mg", "Mg", "Mg", "Mg", "Mg", "Mg", "Mg", "Mg", "Mg", "Mg", "Mg", "Mg", "Mg", "Mg", "Mg", "Mg", "Mg", "Mg", "Mg", "Mg", "Mg", "Mg", "Mg", "Mg", "Mg", "Mg", "Mg", "Mg", "Mg", "Mg", "Mg", "Mg"], "cartesian_positions_angstrom": [[4.269, 2.385, -15.499], [5.74, 8.896, -15.264], [6.636, 0.3, -15.277], [0.498, 10.135, -15.246], [7.281, 3.406, -15.191], [8.019, 6.87, -15.195], [3.575, 11.157, -15.174], [2.011, 4.496, -15.168], [4.866, 5.606, -15.053], [2.66, 7.886, -14.935], [1.262, 1.211, -14.915], [0.102, 4.954, -13.572], [5.562, 10.803, -13.425], [7.609, 9.08, -12.836], [3.823, 3.174, -12.663], [1.754, 10.742, -12.493], [6.346, 4.826, -12.341], [7.656, 0.068, -12.251], [0.272, 3.026, -11.987], [2.176, 8.132, -11.952], [3.86, 6.211, -11.921], [4.555, 9.118, -11.885], [6.277, 2.192, -11.821], [2.153, 1.376, -11.748], [4.518, 0.319, -11.58], [6.348, 7.342, -11.465], [0.32, 6.414, -11.479], [8.429, 10.671, -9.874], [4.17, 4.619, -9.752], [4.341, 10.564, -9.596], [0.11, 4.525, -9.63], [2.093, 9.135, -9.476], [2.223, 2.842, -9.461], [6.338, 3.115, -9.399], [6.495, 8.924, -9.358], [8.479, 11.993, -7.507], [2.113, 7.547, -7.474], [4.206, 6.027, -7.472], [6.388, 1.514, -7.438], [0.046, 6.027, -7.415], [4.282, 0.054, -7.391], [2.126, 1.425, -7.388], [6.386, 7.419, -7.357], [0.0, 10.502, -5.309], [0.0, 4.501, -5.309], [4.248, 10.502, -5.309], [4.248, 4.501, -5.309], [6.372, 8.954, -5.309], [6.372, 2.953, -5.309], [2.124, 8.954, -5.309], [2.124, 2.953, -5.309], [0.0, 0.047, -3.186], [6.372, 7.501, -3.186], [0.0, 6.048, -3.186], [6.372, 1.5, -3.186], [4.248, 0.047, -3.186], [2.124, 7.501, -3.186], [4.248, 6.048, -3.186], [2.124, 1.5, -3.186], [0.0, 10.502, -1.062], [0.0, 4.501, -1.062], [4.248, 10.502, -1.062], [4.248, 4.501, -1.062], [6.372, 8.954, -1.062], [6.372, 2.953, -1.062], [2.124, 8.954, -1.062], [2.124, 2.953, -1.062], [0.0, 0.047, 1.062], [6.372, 7.501, 1.062], [0.0, 6.048, 1.062], [6.372, 1.5, 1.062], [4.248, 0.047, 1.062], [2.124, 7.501, 1.062], [4.248, 6.048, 1.062], [2.124, 1.5, 1.062], [0.0, 10.502, 3.186], [0.0, 4.501, 3.186], [4.248, 10.502, 3.186], [4.248, 4.501, 3.186], [6.372, 8.954, 3.186], [6.372, 2.953, 3.186], [2.124, 8.954, 3.186], [2.124, 2.953, 3.186], [0.0, 0.047, 5.309], [6.372, 7.501, 5.309], [0.0, 6.048, 5.309], [6.372, 1.5, 5.309], [4.248, 0.047, 5.309], [2.124, 7.501, 5.309], [4.248, 6.048, 5.309], [2.124, 1.5, 5.309], [2.149, 2.99, 7.361], [6.353, 2.969, 7.38], [2.117, 8.98, 7.375], [8.473, 10.494, 7.438], [6.364, 8.922, 7.431], [4.259, 10.489, 7.444], [8.492, 4.482, 7.463], [4.258, 4.539, 7.524], [0.106, 0.047, 9.505], [2.145, 1.544, 9.491], [0.015, 6.093, 9.512], [2.097, 7.571, 9.523], [4.146, 11.993, 9.549], [6.367, 7.494, 9.595], [6.354, 1.508, 9.619], [4.194, 6.11, 9.647], [6.323, 3.34, 11.514], [2.101, 3.024, 11.531], [6.551, 8.91, 11.692], [6.405, 12.006, 11.759], [0.139, 10.623, 11.786], [0.084, 4.758, 11.821], [4.232, 10.465, 11.828], [1.974, 8.622, 11.865], [4.09, 4.769, 12.006], [1.954, 6.037, 13.521], [6.385, 1.651, 13.614], [2.097, 1.84, 13.85], [4.02, 0.171, 13.859], [4.114, 8.47, 13.906], [0.27, 0.048, 14.058], [8.37, 3.364, 14.082], [6.601, 7.99, 14.085], [4.224, 3.253, 14.299], [0.43, 8.339, 15.222], [5.948, 6.179, 15.803], [6.24, 9.769, 15.938], [6.502, 1.336, 16.16], [3.079, 7.156, 16.173], [0.52, 5.439, 16.234], [0.141, 10.719, 16.296], [4.391, 11.625, 16.373], [0.956, 2.453, 16.567], [5.197, 3.663, 16.647], [2.495, 9.996, 17.197], [3.533, 1.855, 17.956], [0.234, 0.404, 18.413], [4.169, 5.233, 18.454], [4.977, 8.191, 18.457], [7.946, 9.302, 18.516], [7.351, 6.198, 18.607], [6.831, 2.978, 18.627], [1.784, 7.249, 18.686], [5.636, 11.408, 18.672], [1.27, 4.147, 18.832], [6.146, 9.712, 21.084], [3.133, 8.751, 20.996], [0.021, 7.582, 21.13], [6.868, 0.986, 21.01], [3.739, 11.963, 20.954], [0.734, 10.796, 20.99], [7.72, 4.333, 21.154], [4.532, 3.165, 20.958], [1.454, 2.029, 20.979], [5.424, 6.477, 21.072], [2.415, 5.484, 21.183], [8.07, 9.42, 23.602], [4.961, 8.288, 23.61], [1.913, 7.25, 23.648], [0.309, 0.671, 23.555], [5.712, 11.587, 23.581], [2.642, 10.51, 23.55], [1.118, 3.941, 23.596], [6.487, 2.835, 23.583], [3.408, 1.77, 23.551], [7.304, 6.141, 23.661], [4.233, 5.012, 23.647], [6.194, 9.704, 26.083], [3.102, 8.734, 26.149], [0.006, 7.568, 26.165], [6.95, 1.084, 26.109], [3.786, 11.93, 26.118], [0.779, 10.878, 26.14], [7.658, 4.243, 26.171], [4.571, 3.184, 26.224], [1.517, 2.122, 26.095], [5.334, 6.468, 26.214], [2.294, 5.358, 26.185]]}, "structure_relaxed_in_r2scan": {"lattice_angstrom": [[8.496, 0.0, 0.0], [0.0, 12.002, 0.0], [1.463, -2.774, 43.901]], "species": ["Mg", "Mg", "Mg", "Mg", "Mg", "Mg", "Mg", "Mg", "Mg", "Mg", "Mg", "P", "P", "Mg", "Mg", "Mg", "Mg", "Mg", "Mg", "P", "Mg", "Mg", "P", "P", "Mg", "P", "Mg", "As", "As", "As", "As", "In", "In", "In", "In", "In", "P", "In", "P", "In", "In", "P", "P", "As", "As", "As", "As", "In", "In", "In", "In", "In", "P", "In", "P", "In", "P", "In", "P", "As", "As", "As", "As", "In", "In", "In", "In", "In", "P", "In", "P", "In", "P", "In", "P", "As", "As", "As", "As", "In", "In", "In", "In", "In", "P", "In", "P", "In", "P", "In", "P", "In", "In", "In", "As", "In", "As", "As", "As", "In", "P", "In", "P", "In", "P", "P", "In", "In", "In", "In", "Mg", "As", "As", "As", "In", "As", "Mg", "P", "P", "Mg", "Mg", "Mg", "Mg", "P", "Mg", "Mg", "Mg", "Mg", "Mg", "In", "In", "P", "As", "In", "As", "Mg", "Mg", "Mg", "Mg", "Mg", "Mg", "Mg", "Mg", "Mg", "Mg", "Mg", "Mg", "Mg", "Mg", "Mg", "Mg", "Mg", "Mg", "Mg", "Mg", "Mg", "Mg", "Mg", "Mg", "Mg", "Mg", "Mg", "Mg", "Mg", "Mg", "Mg", "Mg", "Mg", "Mg", "Mg", "Mg", "Mg", "Mg", "Mg", "Mg", "Mg", "Mg", "Mg", "Mg"], "cartesian_positions_angstrom": [[4.269, 2.346, -15.581], [5.72, 8.874, -15.289], [6.625, 0.256, -15.298], [0.482, 10.071, -15.323], [7.273, 3.404, -15.224], [8.038, 6.855, -15.232], [3.552, 11.133, -15.206], [2.018, 4.481, -15.228], [4.852, 5.567, -15.062], [2.676, 7.863, -15.007], [1.241, 1.173, -14.96], [0.137, 4.943, -13.603], [5.545, 10.799, -13.435], [7.607, 9.079, -12.896], [3.853, 3.133, -12.816], [1.781, 10.719, -12.675], [6.351, 4.821, -12.459], [7.668, 0.053, -12.291], [0.272, 2.984, -12.06], [2.188, 8.108, -11.891], [3.873, 6.178, -11.947], [4.542, 9.097, -11.931], [6.292, 2.189, -11.797], [2.187, 1.415, -11.717], [4.515, 0.321, -11.582], [6.364, 7.352, -11.461], [0.317, 6.406, -11.495], [8.397, 10.692, -9.848], [4.153, 4.643, -9.707], [4.329, 10.556, -9.594], [0.113, 4.527, -9.621], [2.061, 9.152, -9.483], [2.224, 2.837, -9.47], [6.323, 3.144, -9.409], [6.481, 8.915, -9.367], [8.473, 11.991, -7.531], [2.11, 7.567, -7.444], [4.195, 6.038, -7.484], [6.389, 1.531, -7.418], [0.05, 6.034, -7.444], [4.288, 0.062, -7.425], [2.123, 1.429, -7.364], [6.38, 7.422, -7.333], [0.0, 10.502, -5.309], [0.0, 4.501, -5.309], [4.248, 10.502, -5.309], [4.248, 4.501, -5.309], [6.372, 8.954, -5.309], [6.372, 2.953, -5.309], [2.124, 8.954, -5.309], [2.124, 2.953, -5.309], [0.0, 0.047, -3.186], [6.372, 7.501, -3.186], [0.0, 6.048, -3.186], [6.372, 1.5, -3.186], [4.248, 0.047, -3.186], [2.124, 7.501, -3.186], [4.248, 6.048, -3.186], [2.124, 1.5, -3.186], [0.0, 10.502, -1.062], [0.0, 4.501, -1.062], [4.248, 10.502, -1.062], [4.248, 4.501, -1.062], [6.372, 8.954, -1.062], [6.372, 2.953, -1.062], [2.124, 8.954, -1.062], [2.124, 2.953, -1.062], [0.0, 0.047, 1.062], [6.372, 7.501, 1.062], [0.0, 6.048, 1.062], [6.372, 1.5, 1.062], [4.248, 0.047, 1.062], [2.124, 7.501, 1.062], [4.248, 6.048, 1.062], [2.124, 1.5, 1.062], [0.0, 10.502, 3.186], [0.0, 4.501, 3.186], [4.248, 10.502, 3.186], [4.248, 4.501, 3.186], [6.372, 8.954, 3.186], [6.372, 2.953, 3.186], [2.124, 8.954, 3.186], [2.124, 2.953, 3.186], [0.0, 0.047, 5.309], [6.372, 7.501, 5.309], [0.0, 6.048, 5.309], [6.372, 1.5, 5.309], [4.248, 0.047, 5.309], [2.124, 7.501, 5.309], [4.248, 6.048, 5.309], [2.124, 1.5, 5.309], [2.15, 3.001, 7.376], [6.356, 2.961, 7.409], [2.12, 8.968, 7.402], [8.479, 10.492, 7.423], [6.366, 8.924, 7.456], [4.255, 10.489, 7.424], [8.489, 4.497, 7.449], [4.264, 4.551, 7.508], [0.102, 0.03, 9.531], [2.146, 1.541, 9.47], [0.027, 6.081, 9.547], [2.108, 7.564, 9.52], [4.155, 11.983, 9.567], [6.376, 7.496, 9.596], [6.361, 1.484, 9.576], [4.202, 6.097, 9.68], [6.32, 3.33, 11.494], [2.122, 3.032, 11.529], [6.523, 8.897, 11.746], [6.403, 12.017, 11.772], [0.123, 10.616, 11.799], [0.101, 4.758, 11.832], [4.229, 10.468, 11.824], [1.986, 8.62, 11.901], [4.101, 4.785, 12.017], [1.936, 6.057, 13.583], [6.369, 1.657, 13.606], [2.106, 1.843, 13.817], [4.038, 0.183, 13.876], [4.069, 8.48, 14.032], [0.27, 0.082, 14.079], [8.346, 3.365, 14.126], [6.558, 8.01, 14.128], [4.198, 3.257, 14.35], [0.4, 8.344, 15.267], [5.934, 6.187, 15.843], [6.22, 9.758, 15.994], [6.535, 1.311, 16.178], [3.039, 7.065, 16.191], [0.412, 5.434, 16.219], [0.099, 10.749, 16.273], [4.369, 11.615, 16.378], [0.964, 2.476, 16.579], [5.188, 3.656, 16.687], [2.457, 9.975, 17.169], [3.512, 1.855, 17.983], [0.265, 0.375, 18.413], [4.177, 5.221, 18.511], [4.972, 8.2, 18.472], [7.966, 9.308, 18.528], [7.312, 6.208, 18.634], [6.836, 2.95, 18.654], [1.767, 7.258, 18.713], [5.652, 11.428, 18.675], [1.269, 4.196, 18.832], [6.149, 9.702, 21.097], [3.138, 8.751, 21.026], [0.009, 7.569, 21.151], [6.914, 0.968, 21.021], [3.763, 11.948, 20.983], [0.76, 10.787, 21.003], [7.736, 4.331, 21.169], [4.569, 3.174, 20.988], [1.496, 2.057, 20.986], [5.434, 6.492, 21.089], [2.428, 5.491, 21.184], [8.058, 9.416, 23.594], [4.94, 8.288, 23.591], [1.901, 7.25, 23.635], [0.313, 0.665, 23.546], [5.708, 11.577, 23.584], [2.639, 10.499, 23.549], [1.113, 3.963, 23.582], [6.476, 2.842, 23.588], [3.408, 1.78, 23.55], [7.29, 6.156, 23.65], [4.23, 5.034, 23.635], [6.185, 9.687, 26.052], [3.102, 8.736, 26.107], [0.019, 7.579, 26.126], [6.97, 1.107, 26.079], [3.77, 11.94, 26.076], [0.781, 10.877, 26.111], [7.681, 4.265, 26.142], [4.592, 3.191, 26.205], [1.538, 2.144, 26.077], [5.354, 6.482, 26.157], [2.323, 5.352, 26.136]]}}, {"contact_face": "(10-11)", "contact_strains_percent": [6.8, 2.7], "area_angstrom2": 102.0, "formula": "As25In49Mg61P29", "electron_barrier_eV": -0.19, "hole_barrier_eV": 0.94, "interface_energy_J_per_m2": -0.43, "depth_of_the_deepest_atom_whose_bonding_differs_from_the_bulks_angstrom": 4.0, "k_mesh": [4, 4, 1], "largest_force_eV_per_angstrom": 0.061, "relaxation_settled": true, "thickest_mixed_layer_angstrom": 4.6, "contact_atoms": 61, "contact_atoms_over_3.6_angstrom_from_the_semiconductors": 15, "structure_from_the_learned_potential": {"lattice_angstrom": [[8.496, 6.001, 0.0], [-8.496, 6.001, 0.0], [-0.545, 2.068, 40.104]], "species": ["Mg", "Mg", "Mg", "Mg", "Mg", "Mg", "Mg", "Mg", "In", "As", "Mg", "Mg", "Mg", "Mg", "Mg", "P", "Mg", "As", "Mg", "Mg", "Mg", "P", "P", "P", "Mg", "Mg", "Mg", "As", "As", "As", "In", "In", "In", "In", "In", "In", "In", "P", "P", "P", "In", "P", "As", "As", "As", "As", "In", "In", "In", "In", "In", "P", "In", "P", "In", "P", "In", "P", "As", "As", "As", "As", "In", "In", "In", "In", "In", "P", "In", "P", "In", "P", "In", "P", "As", "As", "As", "As", "In", "In", "In", "In", "In", "P", "In", "P", "In", "P", "In", "P", "In", "In", "In", "As", "In", "As", "As", "As", "P", "P", "P", "In", "In", "In", "In", "P", "In", "In", "In", "As", "As", "In", "As", "As", "Mg", "Mg", "P", "P", "P", "Mg", "Mg", "Mg", "Mg", "Mg", "In", "Mg", "P", "Mg", "In", "Mg", "P", "Mg", "In", "In", "Mg", "Mg", "Mg", "Mg", "Mg", "Mg", "Mg", "Mg", "Mg", "Mg", "Mg", "Mg", "Mg", "Mg", "Mg", "Mg", "Mg", "Mg", "Mg", "Mg", "Mg", "Mg", "Mg", "Mg", "Mg", "Mg", "Mg", "Mg", "Mg", "Mg"], "cartesian_positions_angstrom": [[1.23, 1.576, -15.741], [2.981, 7.232, -15.703], [-3.812, 7.604, -15.666], [-0.61, 7.615, -15.219], [-2.118, 1.61, -15.405], [5.046, 4.896, -14.861], [-2.109, 4.887, -15.005], [-0.365, 11.017, -14.851], [0.953, 4.934, -14.81], [-4.455, 3.407, -14.356], [-5.72, 5.815, -13.906], [2.946, 3.102, -13.543], [1.441, 9.057, -13.439], [-0.007, 2.818, -12.907], [-1.83, 9.065, -12.618], [-2.5, 6.579, -13.156], [4.265, 7.198, -12.702], [4.592, 4.612, -12.245], [-3.094, 4.136, -12.132], [-0.102, 6.093, -12.062], [0.025, 11.863, -11.881], [2.012, 1.431, -11.866], [-1.963, 1.806, -11.601], [1.977, 7.532, -11.52], [-4.076, 7.009, -11.144], [2.806, 5.449, -10.366], [5.886, 5.755, -10.126], [0.121, 4.62, -9.771], [-4.23, 4.652, -9.716], [-0.257, 10.509, -9.621], [2.343, 2.802, -9.502], [2.077, 9.081, -9.502], [-2.124, 8.486, -9.625], [-2.003, 3.108, -9.316], [4.185, 5.873, -7.638], [8.447, 6.016, -7.417], [0.071, 6.018, -7.466], [2.154, 7.533, -7.443], [6.324, 7.465, -7.395], [-6.409, 7.417, -7.391], [-4.237, 6.04, -7.404], [-2.091, 7.424, -7.332], [-4.248, 4.501, -5.309], [0.0, 10.502, -5.309], [0.0, 4.501, -5.309], [4.248, 4.501, -5.309], [2.124, 8.954, -5.309], [-2.124, 8.954, -5.309], [-2.124, 2.953, -5.309], [2.124, 2.953, -5.309], [-4.248, 6.048, -3.186], [2.124, 7.501, -3.186], [0.0, 0.047, -3.186], [-2.124, 7.501, -3.186], [0.0, 6.048, -3.186], [-2.124, 1.5, -3.186], [4.248, 6.048, -3.186], [2.124, 1.5, -3.186], [-4.248, 4.501, -1.062], [0.0, 10.502, -1.062], [0.0, 4.501, -1.062], [4.248, 4.501, -1.062], [2.124, 8.954, -1.062], [-2.124, 8.954, -1.062], [-2.124, 2.953, -1.062], [2.124, 2.953, -1.062], [-4.248, 6.048, 1.062], [2.124, 7.501, 1.062], [0.0, 0.047, 1.062], [-2.124, 7.501, 1.062], [0.0, 6.048, 1.062], [-2.124, 1.5, 1.062], [4.248, 6.048, 1.062], [2.124, 1.5, 1.062], [-4.248, 4.501, 3.186], [0.0, 10.502, 3.186], [0.0, 4.501, 3.186], [4.248, 4.501, 3.186], [2.124, 8.954, 3.186], [-2.124, 8.954, 3.186], [-2.124, 2.953, 3.186], [2.124, 2.953, 3.186], [-4.248, 6.048, 5.309], [2.124, 7.501, 5.309], [0.0, 0.047, 5.309], [-2.124, 7.501, 5.309], [0.0, 6.048, 5.309], [-2.124, 1.5, 5.309], [4.248, 6.048, 5.309], [2.124, 1.5, 5.309], [2.116, 8.962, 7.404], [-2.137, 2.982, 7.395], [-2.12, 8.954, 7.398], [4.256, 4.489, 7.425], [2.125, 2.952, 7.431], [-0.001, 10.507, 7.434], [0.007, 4.502, 7.474], [-4.274, 4.523, 7.481], [-2.14, 7.408, 9.474], [2.141, 7.457, 9.507], [-2.127, 1.532, 9.51], [4.271, 6.021, 9.542], [-0.001, 0.088, 9.52], [0.016, 6.002, 9.636], [-4.344, 6.068, 9.614], [2.088, 1.591, 9.644], [-2.172, 8.938, 11.448], [2.087, 8.93, 11.557], [-2.059, 3.054, 11.56], [0.0, 10.514, 11.638], [4.276, 4.53, 11.709], [2.098, 3.003, 11.869], [0.008, 4.678, 11.966], [-4.254, 4.558, 11.848], [4.554, 6.456, 13.38], [-7.844, 6.472, 13.234], [-1.667, 1.518, 13.59], [2.377, 7.534, 13.864], [-1.916, 8.067, 13.857], [0.048, 6.583, 13.874], [-1.578, 10.664, 14.014], [-3.572, 6.238, 13.844], [-5.139, 3.808, 14.344], [-0.55, 3.59, 14.788], [2.434, 2.122, 14.738], [2.464, 4.989, 15.244], [5.014, 5.315, 15.746], [-3.405, 8.742, 15.858], [0.812, 10.644, 15.622], [-2.603, 1.754, 16.032], [-3.094, 4.395, 15.781], [2.066, 7.967, 16.478], [0.427, 1.359, 16.886], [-0.687, 8.314, 17.5], [-5.228, 6.056, 16.664], [0.686, 5.591, 17.687], [6.95, 5.19, 17.528], [-2.408, 5.904, 17.718], [3.812, 5.724, 17.958], [-4.215, 3.336, 18.3], [2.315, 2.98, 18.533], [1.393, 10.314, 18.442], [-0.988, 3.197, 18.581], [-3.193, 8.823, 18.965], [2.202, 7.374, 19.949], [-0.983, 6.923, 20.144], [5.825, 7.009, 19.924], [0.592, 0.83, 19.992], [-4.738, 6.42, 19.791], [-6.118, 4.162, 21.185], [-0.939, 10.223, 20.508], [-2.739, 4.342, 20.784], [0.772, 4.524, 20.83], [3.919, 4.742, 20.877], [4.3, 8.11, 22.331], [0.354, 8.298, 22.495], [-0.972, 2.277, 22.239], [2.419, 2.262, 22.1], [-2.843, 8.32, 22.162], [-4.462, 5.78, 23.041], [-7.809, 5.682, 23.111], [-1.108, 5.651, 22.957], [2.331, 5.952, 23.232], [6.03, 5.592, 22.91]]}, "structure_relaxed_in_r2scan": {"lattice_angstrom": [[8.496, 6.001, 0.0], [-8.496, 6.001, 0.0], [-0.547, 2.077, 40.136]], "species": ["Mg", "Mg", "Mg", "Mg", "Mg", "Mg", "Mg", "Mg", "In", "As", "Mg", "Mg", "Mg", "Mg", "Mg", "P", "Mg", "As", "Mg", "Mg", "Mg", "P", "P", "P", "Mg", "Mg", "Mg", "As", "As", "As", "In", "In", "In", "In", "In", "In", "In", "P", "P", "P", "In", "P", "As", "As", "As", "As", "In", "In", "In", "In", "In", "P", "In", "P", "In", "P", "In", "P", "As", "As", "As", "As", "In", "In", "In", "In", "In", "P", "In", "P", "In", "P", "In", "P", "As", "As", "As", "As", "In", "In", "In", "In", "In", "P", "In", "P", "In", "P", "In", "P", "In", "In", "In", "As", "In", "As", "As", "As", "P", "P", "P", "In", "In", "In", "In", "P", "In", "In", "In", "As", "As", "In", "As", "As", "Mg", "Mg", "P", "P", "P", "Mg", "Mg", "Mg", "Mg", "Mg", "In", "Mg", "P", "Mg", "In", "Mg", "P", "Mg", "In", "In", "Mg", "Mg", "Mg", "Mg", "Mg", "Mg", "Mg", "Mg", "Mg", "Mg", "Mg", "Mg", "Mg", "Mg", "Mg", "Mg", "Mg", "Mg", "Mg", "Mg", "Mg", "Mg", "Mg", "Mg", "Mg", "Mg", "Mg", "Mg", "Mg", "Mg"], "cartesian_positions_angstrom": [[1.213, 1.562, -15.663], [3.0, 7.185, -15.684], [-3.812, 7.519, -15.604], [-0.616, 7.556, -15.191], [-2.063, 1.597, -15.356], [5.075, 4.879, -14.835], [-2.039, 4.8, -14.972], [-0.363, 10.926, -14.841], [0.971, 4.97, -14.748], [-4.441, 3.359, -14.362], [-5.729, 5.746, -13.894], [2.93, 3.102, -13.535], [1.438, 8.958, -13.454], [-0.003, 2.877, -12.783], [-1.835, 9.009, -12.672], [-2.631, 6.535, -13.222], [4.258, 7.17, -12.689], [4.605, 4.571, -12.214], [-3.117, 4.112, -12.137], [-0.155, 6.195, -12.037], [-0.028, 11.868, -11.908], [1.978, 1.382, -11.929], [-1.986, 1.798, -11.58], [2.002, 7.507, -11.49], [-4.107, 7.015, -11.147], [2.802, 5.401, -10.373], [5.878, 5.749, -10.112], [0.131, 4.622, -9.787], [-4.222, 4.645, -9.718], [-0.254, 10.512, -9.633], [2.43, 2.749, -9.515], [2.087, 9.068, -9.5], [-1.994, 8.417, -9.688], [-1.983, 3.103, -9.312], [4.185, 5.901, -7.667], [8.445, 6.012, -7.434], [0.06, 6.03, -7.481], [2.139, 7.547, -7.416], [6.329, 7.476, -7.379], [-6.417, 7.407, -7.367], [-4.243, 6.038, -7.416], [-2.1, 7.435, -7.345], [-4.248, 4.501, -5.309], [0.0, 10.502, -5.309], [0.0, 4.501, -5.309], [4.248, 4.501, -5.309], [2.124, 8.954, -5.309], [-2.124, 8.954, -5.309], [-2.124, 2.953, -5.309], [2.124, 2.953, -5.309], [-4.248, 6.048, -3.186], [2.124, 7.501, -3.186], [0.0, 0.047, -3.186], [-2.124, 7.501, -3.186], [0.0, 6.048, -3.186], [-2.124, 1.5, -3.186], [4.248, 6.048, -3.186], [2.124, 1.5, -3.186], [-4.248, 4.501, -1.062], [0.0, 10.502, -1.062], [0.0, 4.501, -1.062], [4.248, 4.501, -1.062], [2.124, 8.954, -1.062], [-2.124, 8.954, -1.062], [-2.124, 2.953, -1.062], [2.124, 2.953, -1.062], [-4.248, 6.048, 1.062], [2.124, 7.501, 1.062], [0.0, 0.047, 1.062], [-2.124, 7.501, 1.062], [0.0, 6.048, 1.062], [-2.124, 1.5, 1.062], [4.248, 6.048, 1.062], [2.124, 1.5, 1.062], [-4.248, 4.501, 3.186], [0.0, 10.502, 3.186], [0.0, 4.501, 3.186], [4.248, 4.501, 3.186], [2.124, 8.954, 3.186], [-2.124, 8.954, 3.186], [-2.124, 2.953, 3.186], [2.124, 2.953, 3.186], [-4.248, 6.048, 5.309], [2.124, 7.501, 5.309], [0.0, 0.047, 5.309], [-2.124, 7.501, 5.309], [0.0, 6.048, 5.309], [-2.124, 1.5, 5.309], [4.248, 6.048, 5.309], [2.124, 1.5, 5.309], [2.124, 8.971, 7.411], [-2.134, 2.979, 7.409], [-2.129, 8.962, 7.405], [4.246, 4.5, 7.424], [2.122, 2.948, 7.445], [-0.004, 10.511, 7.432], [0.007, 4.507, 7.451], [-4.264, 4.532, 7.473], [-2.133, 7.414, 9.457], [2.147, 7.477, 9.504], [-2.134, 1.545, 9.523], [4.272, 6.02, 9.561], [-0.007, 0.096, 9.526], [0.029, 6.011, 9.616], [-4.337, 6.073, 9.622], [2.088, 1.59, 9.641], [-2.182, 8.922, 11.458], [2.081, 8.93, 11.58], [-2.067, 3.08, 11.59], [-0.014, 10.515, 11.634], [4.266, 4.528, 11.714], [2.076, 3.011, 11.883], [-0.005, 4.708, 11.91], [-4.27, 4.577, 11.847], [4.577, 6.458, 13.394], [-7.873, 6.5, 13.215], [-1.661, 1.543, 13.596], [2.379, 7.523, 13.861], [-1.912, 8.031, 13.853], [0.059, 6.532, 13.888], [-1.545, 10.622, 14.047], [-3.595, 6.223, 13.878], [-5.169, 3.808, 14.359], [-0.524, 3.582, 14.954], [2.43, 2.08, 14.773], [2.451, 4.951, 15.245], [5.011, 5.3, 15.73], [-3.42, 8.735, 15.834], [0.848, 10.694, 15.652], [-2.592, 1.731, 16.027], [-3.126, 4.351, 15.788], [2.042, 7.958, 16.455], [0.423, 1.333, 16.918], [-0.703, 8.308, 17.415], [-5.203, 6.049, 16.698], [0.661, 5.585, 17.66], [6.935, 5.184, 17.526], [-2.398, 5.89, 17.689], [3.795, 5.734, 17.941], [-4.21, 3.323, 18.254], [2.323, 2.966, 18.49], [1.385, 10.332, 18.466], [-1.009, 3.202, 18.52], [-3.184, 8.789, 18.918], [2.216, 7.353, 19.966], [-0.969, 6.933, 20.145], [5.822, 7.019, 19.91], [0.593, 0.862, 20.026], [-4.735, 6.414, 19.832], [-6.085, 4.133, 21.225], [-0.965, 10.231, 20.518], [-2.735, 4.309, 20.788], [0.77, 4.5, 20.808], [3.92, 4.701, 20.847], [4.33, 8.084, 22.389], [0.362, 8.302, 22.542], [-0.956, 2.248, 22.301], [2.403, 2.259, 22.151], [-2.836, 8.331, 22.189], [-4.405, 5.765, 23.066], [-7.8, 5.641, 23.172], [-1.068, 5.639, 22.975], [2.33, 5.933, 23.302], [6.005, 5.529, 22.962]]}}], "notes_on_the_results": {"notes": ["in cells 1, 2, 3 and 4 the two interfaces together are rich in the semiconductor's anions, as the search could choose among a face's endings and add atoms; a real contact with fewer to draw on could have another barrier", "at electron barriers under 0.10 eV the Fermi level is inside r²SCAN's own conduction band, whose electrons may hold the barrier up", "in all of its cells the two crystals have mixed, so the interface isn't abrupt: the barrier there is that of the mixed layer found, and not of the contact's own crystal and face, and the interface energy includes the heat of that reaction, as far as this thin cell and short search let it go", "the search could add or remove atoms at the chemical potentials given, as if from a reservoir, and the interface energy includes what that gained; had the two crystals been their only source, with pure elements left over or the alloy's proportions shifted, the same cells would give −0.34 J/m², or less if those elements reacted in turn"]}, "run_times": ["structure search with the learned potential PET-MAD, 5 runs (116 to 179 atoms): 464 to 891 s each on 16 vCPUs (AMD EPYC, Intel Xeon).", "r²SCAN relaxation in our DFT code, 4 runs (116 to 179 atoms): 115 to 332 s each on 16 vCPUs (AMD EPYC, Intel Xeon).", "r²SCAN single point in our DFT code (116 atoms): 524 s on 16 vCPUs (AMD EPYC).", "r²SCAN single point in our DFT code, 2 runs (130 to 179 atoms): 220 to 236 s each on 16 vCPUs (AMD EPYC).", "r²SCAN single point in our DFT code (164 atoms): 298 s on 60 vCPUs (AMD EPYC)."]}